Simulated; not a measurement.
{"formula": "Eu5Ta4O15", "space_group": "P-3m1", "property": "electric field gradients and quadrupole couplings", "method": {"name": "r²SCAN", "program": "dft", "known_error": "In our tests on 74 crystals, none a known magnet or with a U, 83 quadrupole couplings lay typically 10% from the measured ones, but small ones can be far off, and in four salts with nearly degenerate d orbitals Fe's Mössbauer splittings were mostly 1.6 to 3 times too large."}, "notes": ["The gradients are for atoms at rest. Vzz is the tensor's principal value of largest size. A coupling is the size of eQVzz/h, for the isotope's tabulated quadrupole moment Q (Stone, IAEA, INDC(NDS)-0833, 2021). A site's number counts its element's sites in the structure's order.", "Spin–orbit coupling is left out, which can move the gradients at and beside Eu and Ta. In our tests it moved some heavy elements' by next to nothing, and Bi's in Bi₂Se₃ by over half.", "We haven't compared a gradient at Eu with measurement, so the known error doesn't cover it.", "The gradients are those of the magnetic state, whose order, uneven filling of the orbitals or slight distortion can give a site a gradient or an asymmetry that the structure's symmetry forbids. Where it makes a site's atoms differ, the largest is given. An NQR line leaves out the hyperfine field of that order, which would split it.", "The remaining notes are on the crystal's structure and ground state.", "A real form can lie above another if it is made at high pressure or temperature. DFT can also misrank two forms, as r²SCAN puts rutile above anatase, and hcp Co above bcc.", "r²SCAN can make the volume of a compound of divalent Eu 5% too small.", "r²SCAN can choose the wrong magnetic order in a metal."], "caution": "The crystal's structure or ground state is in some doubt; see the notes after the results.", "values": {"sites": {"Eu1": {"Vzz_1e21_V_per_m2": -6.15, "asymmetry": 0.0, "isotope": "151Eu", "quadrupole_coupling_size_MHz": 134, "highest_NQR_line_MHz": 40.3}, "Eu2": {"Vzz_1e21_V_per_m2": -6.85, "asymmetry": 0.0, "isotope": "151Eu", "quadrupole_coupling_size_MHz": 150, "highest_NQR_line_MHz": 44.9}, "Eu3": {"Vzz_1e21_V_per_m2": -2.92, "asymmetry": 0.0, "isotope": "151Eu", "quadrupole_coupling_size_MHz": 63.8, "highest_NQR_line_MHz": 19.2}, "Ta1": {"Vzz_1e21_V_per_m2": 16.4, "asymmetry": 0.0, "isotope": "181Ta", "quadrupole_coupling_size_MHz": 1259, "highest_NQR_line_MHz": 270}, "Ta2": {"Vzz_1e21_V_per_m2": 7.41, "asymmetry": 0.0, "isotope": "181Ta", "quadrupole_coupling_size_MHz": 568, "highest_NQR_line_MHz": 122}, "O1": {"Vzz_1e21_V_per_m2": 1.28, "asymmetry": 0.69, "Vzz_axis": "at 14° to its shortest bond (to Ta)", "isotope": "17O", "quadrupole_coupling_size_MHz": 0.793, "highest_NQR_line_MHz": 0.221}, "O2": {"Vzz_1e21_V_per_m2": 1.01, "asymmetry": 0.19, "Vzz_axis": "towards a neighbouring Ta", "isotope": "17O", "quadrupole_coupling_size_MHz": 0.623, "highest_NQR_line_MHz": 0.186}, "O3": {"Vzz_1e21_V_per_m2": -2.19, "asymmetry": 0.53, "Vzz_axis": "at 34° to its shortest bond (to Ta)", "isotope": "17O", "quadrupole_coupling_size_MHz": 1.36, "highest_NQR_line_MHz": 0.388}}}, "structure": {"cell": {"a": 5.638, "c": 11.475}, "sites": [["Eu", "1a", 0, 0, 0], ["Eu", "2d", "1/3", "2/3", 0.2255], ["Eu", "2d", "1/3", "2/3", 0.5587], ["Ta", "2c", 0, 0, 0.3174], ["Ta", "2d", "1/3", "2/3", 0.896], ["O", "3e", 0.5, 0, 0], ["O", "6i", 0.164, 0.836, 0.8055], ["O", "6i", 0.1701, 0.8299, 0.3928]], "relaxed_in": "r²SCAN", "starting_structure": "a calculated one from the Materials Project"}, "ground_state": {"method": "r²SCAN", "program": "dft", "energy_above_hull_meV_per_atom": 25, "magnetic_order": "ferrimagnetic", "kind_of_order_is_decided_in_this_method": false}, "notes_on_the_results": {"notes": ["By Löwdin's projections, O1's p orbital along the axis of Vzz holds 1.63 electrons, and the two across it 1.68 each on average; O2's p orbital along the axis of Vzz holds 1.63 electrons, and the two across it 1.67 each on average; O3's p orbital along the axis of Vzz holds 1.65 electrons, and the two across it 1.62 each on average. These counts move charge from anions to cations, so they compare only between sites with like neighbours, and to about 0.03 electron. In our tests an imbalance of under 0.2 electron followed the gradient poorly.", "At Eu1, Eu2, Eu3, Ta1 and Ta2, a coarser mesh of k-points may change the gradient by up to a quarter, or by 0.04 × 10²¹ V/m² where it is small.", "The remaining notes are on the crystal's structure and ground state.", "The crystal lies 25 meV per atom above another structure of this formula, one built by analogy with a form of Sr₅Ta₄O₁₅, in space group P-3c1.", "The magnetic order is undecided, since the lowest states are too close to rank with confidence.", "r²SCAN puts europium's filled 4f states too high, which often closes a gap, and then makes its magnetic order unreliable. In that functional the crystal's electrons nearly fill whole bands, so the real one may well be a semiconductor.", "Spin–orbit coupling takes the ground state's density of states at the Fermi level from 0.23 to 0.00 per eV per atom."]}, "run_times": {"this_property": ["r²SCAN single point with electric field gradients, 2 runs (24 atoms, spin-polarised): 61 s (375 k-points) and 98 s (726 k-points) on 16 vCPUs (AMD EPYC).", "r²SCAN single point (24 atoms, 450 k-points, spin-polarised): 2.1 min on 16 vCPUs (AMD EPYC).", "Together these used 76 vCPU-minutes."]}}